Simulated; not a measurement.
{"formula": "Ba3Ga2HfO8", "space_group": "P-3m1", "property": "Seebeck coefficient against doping and temperature", "of": {"carriers": "electrons"}, "method": {"name": "Boltzmann equation at a constant relaxation time, on r²SCAN's bands with spin–orbit coupling", "program": "The DFT code and BoltzTraP2 26.3.1", "known_error": "In our only tests with gaps over 1 eV in r²SCAN, on three oxides and TiCoSb, whose gaps reach 2.2 eV, it fell short of all 14 measured coefficients, typically by a third."}, "notes": ["BoltzTraP2 interpolated the bands from 52 k-points that symmetry leaves distinct, and misses further points near the edges by about 1 meV.", "Each mass is that of one parabolic band with as many electrons and the same conductivity or Seebeck coefficient.", "The values without an axis are for grains of all orientations side by side.", "While one sign of carrier conducts, the coefficient depends on how the relaxation time changes with energy, and not on its length. The second set of values has scattering in proportion to the density of states, which in doped crystals missed measurements by more, nearly always falling short, and sometimes had the wrong sign.", "Doping only moves the Fermi level in the static crystal's bands, which is crude at 10²¹ per cm³. Phonon drag and polarons are left out, and whether the crystal can be so doped or so heated isn't calculated.", "The remaining notes are on the crystal's structure and ground state.", "The gap in r²SCAN is typically 20 to 30% too narrow, by our tests."], "caution": "Some of these results are doubtful; see the notes after them.", "structure": {"cell": {"a": 5.815, "c": 7.457}, "sites": [["Ba", "1a", 0, 0, 0], ["Ba", "2d", "1/3", "2/3", 0.3344], ["Ga", "2d", "1/3", "2/3", 0.7756], ["Hf", "1b", 0, 0, 0.5], ["O", "2d", "1/3", "2/3", 0.0127], ["O", "6i", 0.1654, 0.8346, 0.667]], "relaxed_in": "r²SCAN", "starting_structure": "a calculated one from the Alexandria database"}, "values": {"net_doping_per_cm3": [1e+18, 1e+19, 1e+20, 1e+21], "seebeck_coefficient_microvolt_per_K": {"300 K": [-385, -196, -63, null], "600 K": [-477, -282, -111, -54], "900 K": [-534, -338, -158, -88]}, "seebeck_coefficient_with_scattering_by_density_of_states_microvolt_per_K": {"300 K": [-333, -151, -39, null], "600 K": [-424, -232, -72, 79], "900 K": [-477, -281, -102, 51]}, "seebeck_coefficient_by_axis_microvolt_per_K": {"a": {"300 K": [-385, -197, -64, null], "600 K": [-478, -284, -113, -49], "900 K": [-535, -339, -159, -80]}, "c": {"300 K": [-385, -196, -60, null], "600 K": [-474, -279, -108, -68], "900 K": [-531, -335, -156, -107]}}, "conductivity_over_relaxation_time_1e18_per_ohm_m_s": {"300 K": [0.063, 0.62, 5.8, null], "600 K": [0.06, 0.6, 5.6, 21], "900 K": [0.054, 0.53, 4.8, 20]}, "conductivity_over_relaxation_time_by_axis_1e18_per_ohm_m_s": {"a": {"300 K": [0.066, 0.65, 6.1, null], "600 K": [0.063, 0.62, 5.9, 23], "900 K": [0.057, 0.56, 5.1, 22]}, "c": {"300 K": [0.058, 0.58, 5.2, null], "600 K": [0.055, 0.54, 4.9, 18], "900 K": [0.048, 0.48, 4.2, 18]}}, "fermi_level_above_the_conduction_band_bottom_eV": {"300 K": [-0.05, 0.02, 0.17, null], "600 K": [-0.16, -0.03, 0.15, 0.48], "900 K": [-0.29, -0.11, 0.12, 0.43]}, "conductivity_mass_in_electron_masses": {"300 K": [0.45, 0.45, 0.48, null], "600 K": [0.47, 0.47, 0.51, 1.3], "900 K": [0.52, 0.53, 0.59, 1.4]}, "seebeck_mass_in_electron_masses": {"300 K": [0.43, 0.43, 0.46, null], "600 K": [0.44, 0.44, 0.44, 0.92], "900 K": [0.46, 0.46, 0.47, 1.0]}, "highest_power_factor_over_relaxation_time_1e10_W_per_m_K2_s": {"300 K": 2.7, "600 K": 7.2, "900 K": 16}, "doping_at_that_power_factor_per_cm3": {"300 K": 3e+19, "600 K": 6e+19, "900 K": 1e+21}, "seebeck_coefficient_at_that_power_factor_microvolt_per_K": {"300 K": -127, "600 K": -142, "900 K": -88}, "with_a_coefficient_of_at_least_100_microvolt_per_K": {"highest_power_factor_over_relaxation_time_1e10_W_per_m_K2_s": {"900 K": 12}, "doping_at_that_power_factor_per_cm3": {"900 K": 1e+20}, "seebeck_coefficient_at_that_power_factor_microvolt_per_K": {"900 K": -150}}, "gap_of_these_bands_eV": 4.52}, "ground_state": {"method": "r²SCAN", "program": "dft", "energy_above_hull_meV_per_atom": 47, "magnetic_order": "none"}, "notes_on_the_results": {"notes": ["The bands have a gap of 4.52 eV, against a gap of 4.52 eV without spin–orbit coupling.", "Within 0.3 eV of their bottom, the conduction bands have minima at Γ (one valley).", "A null Seebeck coefficient at one doping is where the Fermi level would lie over 0.5 eV beyond the gap, which wasn't calculated.", "The highest power factor is sought among the dopings of 10¹⁷ to 10²¹ per cm³ that give the coefficient the carriers' own sign, and leave the Fermi level within 0.5 eV of the gap. At 900 K it is still rising at one of those limits. At 900 K its coefficient is under 100 μV/K in size, so the carriers' own conduction of heat would leave a poor thermoelectric."]}, "run_times": {"this_property": ["r²SCAN+SOC single point with band energies, 3 runs (14 atoms, 48 k-points): from 11 s (bands at 6 k-points) to 22 s (bands at 47 k-points) on 16 vCPUs (Intel Xeon), summing to 54 s.", "BoltzTraP2, band interpolation and Boltzmann transport (14 atoms, 16 bands, 52 irreducible k-points): 5 s on 4 vCPUs (Intel Xeon).", "BoltzTraP2, band interpolation and search for valleys (14 atoms, 16 bands, 52 irreducible k-points): 2 s on 4 vCPUs (Intel Xeon).", "Together these used 15 vCPU-minutes."]}}